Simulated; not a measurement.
{"formula": "Mn2Ga2Si", "space_group": "P-3m1", "property": "phonon-limited electrical resistivity", "method": {"name": "Harmonic phonons and their coupling to each spin's electrons by linear response in PBEsol, without spin–orbit coupling, and then the Boltzmann equation with the spins held in the ground state's order, whose result our own script scales to the converged plasma energies", "program": "dft", "known_error": "It leaves out magnons and disorder of the spins, and in our tests it gave 0.24 to 0.79 times the measured resistivities of seven magnets that are ordered at 300 K, and Fe's current a polarisation of 21%, against 77% measured in a film (arXiv:2412.20531)."}, "notes": ["The mesh of phonons stands for a supercell 12 Å wide.", "The resistivity that is given without an axis is the inverse of the conductivity's mean over directions, any mean free path is a mean too, and each plasma energy a root mean square.", "Magnons and disorder of the spins are left out. They add to the resistivity and mix the two spins' currents, the more so the nearer the ordering temperature is, which isn't calculated here.", "A magnet's phonons are interpolated plainly, with no correction from the mesh for the Fermi surface, which can put λ a fifth or more off.", "These numbers are for spins that are held in order, which can itself make directions differ. If the real crystal orders only below 300 K, or not at all, then at 300 K its current isn't polarised, and any disordered moments may scatter more than the phonons do.", "It's in PBEsol since we don't run r²SCAN's linear response on magnets.", "The remaining notes are on the crystal's structure and ground state.", "r²SCAN can give a metal moments that are too large, or that the real one lacks, and can choose the wrong order."], "caution": "Some of these results are doubtful; see the notes after them.", "structure": {"cell": {"a": 4.054, "c": 5.07}, "sites": [["Mn", "2d", "1/3", "2/3", 0.1148], ["Ga", "2d", "1/3", "2/3", 0.6197], ["Si", "1a", 0, 0, 0]], "relaxed_in": "r²SCAN", "starting_structure": "a guess, made by putting other elements into a known structure and scaling its cell"}, "values": {"resistivity_300K_microohm_cm": 37, "resistivity_by_axis_300K_microohm_cm": {"a": 36, "c": 39}, "current_weighted_mean_free_path_300K_nm": 3.7, "currents_spin_polarisation_towards_the_majority_percent": 6, "largest_size_of_that_polarisation_along_any_direction_percent": 27, "carriers_by_spin": {"majority": {"plasma_energy_eV": 3.3, "states_at_fermi_level_per_eV_per_atom": 0.59, "electron_phonon_coupling_lambda": 0.63, "transport_electron_phonon_coupling": 0.73}, "minority": {"plasma_energy_eV": 2.5, "states_at_fermi_level_per_eV_per_atom": 0.19, "electron_phonon_coupling_lambda": 0.5, "transport_electron_phonon_coupling": 0.5}}}, "ground_state": {"method": "r²SCAN", "program": "dft", "energy_above_hull_meV_per_atom": 112, "magnetic_order": "ferromagnetic", "kind_of_order_is_decided_in_this_method": false}, "notes_on_the_results": {"notes": ["The values aren't for the structure given, but for the one to which it relaxes again in PBEsol, where its volume is 4.6% smaller. The moments within its atoms' spheres are 32% below the ground state's, and its net moment is 3.47 μB per formula unit, against the ground state's 4.74.", "The current is shared between the spins by Ziman's formula, as if only phonons scattered, and no collision flipped a spin. Its polarisation is then +6% in the mean over directions, and runs from −27% to +22% with the direction.", "Any mean free path isn't scaled to the converged plasma energies, and its convergence wasn't checked. With an eighth of the points on the mesh for the Fermi surface, the resistivity differs by up to 2%. For a spin that carries much of the current, the density of states on the mesh for the Fermi surface is 6% above the converged one, so λ is probably about as much too high. The phonons' own mesh wasn't refined. At q = (0.5, 0, 0) and q = (0.5, 0, 0.5) in the reciprocal axes of the cell that is given, where a distortion would double the primitive cell, the phonons are merely interpolated, so an instability there could be missed.", "The remaining notes are on the crystal's structure and ground state.", "The magnetic order is undecided, since the lowest states are too close to rank with confidence."]}, "run_times": {"this_property": ["PBEsol single point, 2 runs (5 atoms, spin-polarised): 5 s (144 k-points) and 15 s (1,470 k-points) on 4 vCPUs (Intel Xeon).", "PBEsol relaxation (5 atoms, 486 k-points, spin-polarised, 5 steps): 14 s on 4 vCPUs (Intel Xeon).", "PBEsol DFPT electron–phonon coupling with its ground state and Boltzmann resistivity (5 atoms, 486 k-points, 18-point q-mesh, 9,216-point fine k- and q-mesh, spin-polarised): 7.2 min on 60 vCPUs (AMD EPYC).", "Together these used 7.3 vCPU-hours."]}}